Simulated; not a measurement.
{"formula": "C12H7FeNO3S3", "space_group": "P2_1", "property": "relaxed structure and formation energy", "method": {"name": "r²SCAN+rVV10", "program": "dft", "known_error": "On molecular and organic crystals with hydrogen in our tests, none with a Hubbard U, it put 14 formation energies 0.1 eV per atom below their measured enthalpies, and made volumes 5% too small, on average. Its competing phases and elements may have used any of our builds. Put on one zero, their energies agreed within 0.13 meV per atom in nine of ten, but about one magnetic run in fifty ended in another state."}, "notes": ["The hull is built from a list of measured and predicted phases of these elements, in the same method. Most of those were relaxed by a learned potential and then loosely by DFT, which in a few left the potential's cell as it was.", "In our tests the cohesive energies of 22 transition metals missed by 0.4 eV per atom on average, and a compound carries its elements' errors in proportion.", "The formation energy leaves out zero-point energy, which matters with so much hydrogen.", "The cohesive energy is relative to free atoms, and not to free molecules.", "An organic compound can lie far above the hull and still keep, since its bonds change only over high barriers.", "The groups are judged by their atoms' distances, and leave out bonds to metals.", "A label such as H1 counts that element's sites, in the structure's order.", "Our list of phases has no other structure of this formula, so none was compared."], "caution": "Some of these results are doubtful; see the notes after them.", "structure": {"cell": {"a": 9.055, "b": 7.079, "c": 10.637, "beta": 96.07}, "sites": [["N", "2a", 0.0863, -0.0055, 0.37], ["H", "2a", 0.1121, 0.004, 0.8644], ["H", "2a", 0.1293, 0.5037, 0.2676], ["H", "2a", 0.2212, 0.3612, 0.053], ["H", "2a", 0.2155, 0.6132, 0.0565], ["H", "2a", 0.3476, 1.0038, 0.7656], ["H", "2a", 0.3464, 0.0021, 0.5347], ["H", "2a", 0.3901, 0.4935, 0.0725], ["Fe", "2a", 0.2335, 0.9917, 0.2484], ["C", "2a", 0.0266, 0.4992, 0.4416], ["C", "2a", 0.0263, 0.5014, 0.3107], ["C", "2a", 0.0595, 0.4955, 0.6722], ["C", "2a", 0.1036, 0.4937, 0.8024], ["C", "2a", 0.1097, 0.0023, 0.7625], ["C", "2a", 0.1069, 0.9978, 0.5009], ["C", "2a", 0.2427, 1.0021, 0.7064], ["C", "2a", 0.2427, 0.0004, 0.5765], ["C", "2a", 0.2765, 0.4905, 0.0276], ["C", "2a", 0.3299, 0.1951, 0.3054], ["C", "2a", 0.3472, 0.8174, 0.3281], ["C", "2a", 0.3286, -0.023, 0.1145], ["O", "2a", 0.4029, 0.3217, 0.3401], ["O", "2a", 0.3818, -0.0323, 0.0209], ["O", "2a", 0.4316, 0.714, 0.3785], ["S", "2a", 0.0382, 0.9884, 0.1073], ["S", "2a", 0.179, 0.4986, 0.5549], ["S", "2a", 0.2896, 0.4971, 0.8601]], "relaxed_in": "r²SCAN+rVV10", "before_relaxation": {"source": "a measured one from the Crystallography Open Database", "space_group": "P2_1", "cell": {"a": 9.312, "b": 7.317, "c": 10.741, "beta": 94.38}, "sites": [["N", "2a", 0.102, 0, 0.3674], ["H", "2a", 0.1069, 0.0283, 0.8395], ["H", "2a", 0.1082, 0.5157, 0.2841], ["H", "2a", 0.1711, 0.4269, 0.0447], ["H", "2a", 0.2259, 0.6291, 0.0389], ["H", "2a", 0.3219, 0.9645, 0.7508], ["H", "2a", 0.3324, 0.0149, 0.5389], ["H", "2a", 0.3366, 0.4687, 0.0602], ["Fe", "2a", 0.249, 0.9909, 0.2466], ["C", "2a", 0.0145, 0.4912, 0.448], ["C", "2a", 0.0204, 0.5074, 0.3195], ["C", "2a", 0.037, 0.4971, 0.6744], ["C", "2a", 0.075, 0.493, 0.802], ["C", "2a", 0.1076, 0.0108, 0.7538], ["C", "2a", 0.1166, 0.9908, 0.4982], ["C", "2a", 0.2385, 0.9881, 0.7001], ["C", "2a", 0.2447, 0.0004, 0.5737], ["C", "2a", 0.2462, 0.5045, 0.0184], ["C", "2a", 0.3479, 0.1764, 0.3101], ["C", "2a", 0.3496, 0.8008, 0.3198], ["C", "2a", 0.3519, 0.0095, 0.1165], ["O", "2a", 0.4103, 0.3005, 0.3454], ["O", "2a", 0.4116, 0.0254, 0.0282], ["O", "2a", 0.4203, 0.6918, 0.3663], ["S", "2a", 0.0642, 0.9933, 0.1075], ["S", "2a", 0.158, 0.4912, 0.5605], ["S", "2a", 0.2553, 0.4843, 0.8571]]}}, "values": {"formation_energy_eV_per_atom": -0.166, "energy_above_hull_meV_per_atom": 288, "cohesive_energy_eV_per_atom": 5.22, "band_gap_eV": 1.04, "gap_is_direct": false, "least_direct_gap_eV": 1.08, "density_g_per_cm3": 1.79, "volume_Å3_per_atom": 12.55, "magnetic_order": "none", "covalent_groups_of_non_metals_per_formula_unit": {"C9H7NS3": 1, "CO": 3}, "dimensions_of_bonding": 0, "is_polar": true, "nearest_neighbours_Å": {"H–C": 1.08, "C–O": 1.15, "N–C": 1.35, "C–C": 1.38, "C–S": 1.68, "Fe–C": 1.74}, "neighbours": {"N": "2 C at 1.35 and 1.39 Å (111° apart) and 1 Fe at 1.95 Å", "H1, H2, H3, H4, H5, H6 and H7": "1 C at 1.08 to 1.09 Å", "Fe": "3 C (1 at 1.74, 1 at 1.76 and 1 at 1.77 Å), 1 N at 1.95 Å and 1 S at 2.20 Å", "C1": "2 C at 1.39 and 1.41 Å (121° apart) and 1 S at 1.73 Å", "C2, C5, C7 and C8": "1 H at 1.08 Å and 2 C at 1.38 to 1.40 Å (C–C–C 118 to 121°)", "C3": "1 N at 1.35 Å, 1 C at 1.40 Å (N–C–C 120°) and 1 S at 1.74 Å", "C4": "1 C at 1.40 Å and 2 S at 1.68 and 1.73 Å", "C6": "1 N at 1.39 Å and 2 C at 1.40 and 1.41 Å", "C9": "3 H at 1.09 Å and 1 S at 1.80 Å", "C10, C11 and C12": "1 O at 1.15 Å and 1 Fe at 1.74 to 1.77 Å (O–C–Fe 174 to 175°)", "O1, O2 and O3": "1 C at 1.15 Å", "S1": "1 C at 1.68 Å and 1 Fe at 2.20 Å (C–S–Fe 103°)", "S2 and S3": "2 C at 1.73 to 1.80 Å (89 to 101° apart)"}, "lowest_mixture_of_other_formulas": [{"formula": "C", "share_of_atoms": 0.444}, {"formula": "(NH4)2SO4", "space_group": "Pna2_1", "share_of_atoms": 0.208, "formation_energy_eV_per_atom": -0.92, "structure_is_from": "the Materials Project"}, {"formula": "H2O", "space_group": "R-3", "share_of_atoms": 0.167, "formation_energy_eV_per_atom": -1.067, "structure_is_from": "the Materials Project"}, {"formula": "FeS2", "space_group": "Pnnm", "share_of_atoms": 0.111, "formation_energy_eV_per_atom": -0.57, "structure_is_from": "the Materials Project"}, {"formula": "(NH4)2S5", "space_group": "P2_1/c", "share_of_atoms": 0.069, "formation_energy_eV_per_atom": -0.3, "structure_is_from": "the Materials Project"}], "energy_above_that_mixture_meV_per_atom": 288}, "measured": ["Measured at an unlisted temperature: a = 9.312 Å, b = 7.317 Å, c = 10.741 Å and β = 94.38° (J. Chem. Soc., Dalton Trans., 2000; COD 7009890). The relaxed volume is 7.1% smaller. In the measured cell, the relaxed fractional coordinates put the farthest atom 0.66 Å from its measured place. One C atom's nearest O in the measured crystal lies at 1.13 Å, and in the relaxed one those two lie 1.15 Å apart. Either the calculation or the measurement may be at fault, since published coordinates are often much less sure than the cell."], "notes_on_the_results": {"notes": ["DFT reaches this structure both by itself and after a learned potential has taken the relaxation's first steps. No distortion of lower symmetry was looked for, except any that an order of spins or orbitals brings, so the crystal may be unstable against one.", "The crystal's relaxation moved far from the starting structure.", "Its volume ends 7% smaller than in the measured structure from which it began. The calculation leaves out thermal and zero-point expansion.", "The strongest bonds, judged by their lengths, form separate FeC₁₂O₃NH₇S₃ groups, and the shortest contact between those is H–O at 2.39 Å. Between atoms other than H it is O–O at 2.81 Å.", "The formation energy is relative to N₂ molecules, H₂ molecules, ferromagnetic bcc Fe, graphite, O₂ molecules and orthorhombic S₈.", "The FeS₂ in the mixture lies 7 meV per atom below its usual form, which is in space group Pa-3 (COD 7700358).", "No moments survive from a start with parallel spins.", "The band gap is indirect, from the zone-boundary point k = (0.5, 0, 0) to the zone-boundary point k = (0.5, 0, −0.5). At their nearest, the two edges' k-points lie 0.30 Å⁻¹ apart. The least direct gap lies at the zone-boundary point k = (0.5, 0, −0.5). Here k is in the reciprocal axes of the conventional cell.", "In our tests on crystals of molecules, so narrow a gap in r²SCAN+rVV10 was typically 40 to 50% narrower than HSE06's."]}, "run_times": {"relaxation_and_ground_state": ["The learned potential PET-OMat, first guess at the structure, which DFT may not use (54 atoms): 35 s on 4 vCPUs (Intel Xeon).", "r²SCAN+rVV10 single point, 2 runs (54 atoms, spin-polarised): 23 s (12 k-points) and 24 s (18 k-points) on 16 vCPUs (AMD EPYC).", "r²SCAN+rVV10 relaxation, 6 runs (54 atoms): from 18 s (32 k-points, 2 steps) to 2.8 min (24 k-points, spin-polarised, 18 steps) on 16 vCPUs (AMD EPYC), summing to 7.5 min.", "r²SCAN+rVV10 single point with band energies, 3 runs (54 atoms, 18 k-points): from 14 s (bands at 20 k-points) to 25 s (bands at 44 k-points) on 16 vCPUs (AMD EPYC), summing to 56 s.", "Together these used 2.5 vCPU-hours."]}}